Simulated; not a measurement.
{"formula": "BaCaGaF7", "space_group": "P2/c", "property": "surface energy and band edges", "of": {"face": "(0 1 0)", "termination": "half a plane of F, with 2 F at 0.45 Å beneath it as cut"}, "method": {"name": "r²SCAN on a slab, with HSE06 for the band edges that are marked so", "program": "dft", "known_error": "In our tests on ten faces, ionisation energies were on average 0.4 eV off in HSE06 and 0.8 in r²SCAN, and up to 1.1 and 1.7 too low (MgO), and seven faces' affinities 0.3 and 0.4 eV off on average, and up to 0.9 and 1.2; the surface energy is untested."}, "notes": ["The band edges are the crystal's own, and leave out the face's states in the gap.", "The cut leaves half of one plane on each side, and a face that ends in a whole plane can have very different values.", "The cut breaks 11.7 Ba–F (2.66 to 3.11 Å) and 7.8 Ca–F (2.23 to 2.38 Å) bonds per nm², for the two new faces together.", "The slab is bare and stoichiometric. A learned potential (PET-OMat) chose its cut and starting positions, from which r²SCAN relaxed it, with its middle held. A reconstruction may have been missed.", "The remaining notes are on the crystal's structure and ground state.", "The gap of a halide in r²SCAN is typically 25 to 35% too narrow, by our tests."], "caution": "Some of these results are doubtful; see the notes after them.", "structure": {"cell": {"a": 5.4, "b": 5.417, "c": 19.563, "beta": 103.68}, "sites": [["Ba", "4g", 0.1806, 0.2389, 0.4318], ["Ca", "2e", 0, 0.676, 0.25], ["Ca", "2f", 0.5, 0.2061, 0.25], ["Ga", "4g", 0.3203, 0.2268, 0.6193], ["F", "4g", 0.004, 0.2834, 0.942], ["F", "4g", 0.1525, 0.0255, 0.6773], ["F", "4g", 0.2325, 0.3688, 0.309], ["F", "4g", 0.2537, 0.4936, 0.6751], ["F", "4g", 0.3405, 0.0562, 0.064], ["F", "4g", 0.3756, 0.1317, 0.8163], ["F", "4g", 0.4699, 0.4102, 0.5611]], "relaxed_in": "r²SCAN", "starting_structure": "a calculated one from the Materials Project", "slab": {"atoms": 120, "thickness_A": 16.3, "surface_cell": {"a": 5.4, "b": 19.02, "gamma": 92.3}}}, "values": {"surface_energy_J_per_m2": 0.58, "ionisation_energy_eV": 9.1, "electron_affinity_eV": 1.97, "ionisation_energy_hse06_eV": 10.2, "electron_affinity_hse06_eV": 1.67, "gap_at_face_eV": 6.79, "filled_surface_states_above_valence_top_eV": 0.33, "tensile_surface_stress_averaged_over_directions_N_per_m": 0.5, "outer_atoms_move_out_from_slab_middle_A": {"F": -0.09}}, "ground_state": {"method": "r²SCAN", "program": "dft", "energy_above_hull_meV_per_atom": 0, "magnetic_order": "none"}, "notes_on_the_results": {"notes": ["The gap is wider than any in our tests, so the band edges may be off by more than in those."]}, "run_times": {"this_property": ["The learned potential PET-OMat, first guess at the structure, which DFT may not use (40 atoms): 20 s on 4 vCPUs (AMD EPYC).", "The learned potential PET-OMat, screening and relaxations of candidate slabs, 3 runs (at most 128 atoms): from 2.5 min (1 face) to 19 min (14 faces) on 16 vCPUs (AMD EPYC), summing to 25 min.", "r²SCAN relaxation in a fixed cell (40 atoms, 9 k-points, cell with vacuum, 6 steps): 54 s on 4 vCPUs (Intel Xeon 6975P-C).", "r²SCAN relaxation in a fixed cell, 5 runs (cell with vacuum): from 30 s (80 atoms, 9 k-points, 2 steps) to 3.1 min (200 atoms, 3 k-points, 7 steps) on 16 vCPUs, summing to 7.0 min.", "r²SCAN single point, 3 runs (40 atoms): from 24 s (21 k-points) to 85 s (32 k-points) on 4 vCPUs, summing to 2.5 min.", "r²SCAN single point, 9 runs: from 14 s (40 atoms, 9 k-points, cell with vacuum) to 2.3 min (200 atoms, 3 k-points, cell with vacuum) on 16 vCPUs, summing to 9.1 min.", "r²SCAN single point with band energies, 3 runs (cell with vacuum): from 2.5 min (80 atoms, 16 k-points, bands at 38 k-points) to 6.6 min (200 atoms, 3 k-points, bands at 11 k-points) on 16 vCPUs (Intel Xeon), summing to 12 min.", "r²SCAN single point with band energies, 2 runs (40 atoms, bands at 1 k-point): 24 s (12 k-points) and 36 s (18 k-points) on 4 vCPUs (Intel Xeon).", "HSE06 single point, 4 runs: from 49 s (40 atoms, 12 k-points) to 5.3 min (120 atoms, 2 k-points, cell with vacuum) on 16 vCPUs (Intel Xeon), summing to 11 min.", "Together these used 17 vCPU-hours.", "These runs were for 3 cuts of its faces together."]}}